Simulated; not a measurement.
{"film": "silicon-rich hydrogenated amorphous silicon nitride (SiN:H) with 13% H", "guest": "In", "method": "Plane-wave PAW DFT in our DFT code, at Γ, in fixed periodic cells with one added atom of the guest. Many starts were proposed by a learned potential, and r²SCAN found every structure here, with a cutoff of 330 eV, coarse grids and a held total spin. Energies are single points at those structures, with a free spin and the program's search for lower electronic states, in r²SCAN, r²SCAN+rVV10 and PBEsol at 570 eV, and in HSE06 and DD-PBE0 at 510 eV. (The cutoffs are smooth, and the program's warnings quote their upper ends, 10% higher.) Another method may prefer another site, spin or path than r²SCAN's. DD-PBE0 is PBE0 with 1/ε∞ of exact exchange, here 0.25. A full shell with a wide gap was tested for a magnetic state only in r²SCAN. There is no spin–orbit coupling, and no thermal or zero-point term. A cell's highest filled and lowest empty Kohn–Sham levels are given where they lie at the guest, shifted for its images, which can put them outside the gap.", "cells": "The film is modelled by 5 periodic cells, with no surface, which were chosen from 12 for a low energy and a wide gap. Each was built from chosen groups, with no dangling bond, by Wooten, Winer and Weaire's bond switching on our own rough springs, at a chosen 2.6 g/cm³, so its chemistry is assumed, and a deposited film has more defects. The learned potential PET-MAD-S 1.6 then relaxed each, with or without a brief anneal, and kept whichever of 50 or more local disturbances lowered it, and r²SCAN+rVV10 relaxed it to zero stress. This record uses 2 of them.", "check_against_measurements": "We found no measured energy of solution or charge level to check these against. Ten ions' bonds in silica, two silicate glasses and As₂Se₃ were a mean of 3.7% from those in X-ray absorption, and mostly too long, which missed our mark of 3%. The measured ions have compensating charges nearby, which these lack, and six are in a glass of another composition.", "known_errors": "Cells scatter by a median 0.14 eV, and in 10 trials another seed's first search moved the stablest energy by a mean of 0.15 eV (each about 6% of a typical one), and at worst by 0.65 eV. In cells four times as large, 9 energies at charge +1 moved by a mean of 0.02 eV (about 1%), 16 at +2 by 0.10 eV (2%), and 10 at higher charges by 0.25 eV (5%), and at worst by 0.53 eV. About a tenth of charged sites have a potential that is centred away from the guest, and can be further off. VASP's r²SCAN, at the same structures, differed from 21 energies of solution by a mean of 0.04 eV (1.5%). A search twice as hard found a site over 0.1 eV lower for 16 of 81 charges, and ended that much higher for 3. Real films have rarer and deeper sites, and other defects, than a few small cells do, and their density may differ.", "film_alone": {"atoms_in_a_cell": {"Si": 52, "N": 56, "H": 16}, "density_g_per_cm3": 2.63, "r²SCAN_permittivity_at_Γ_as_a_median_of_three_cells": {"static": 7.06, "optical": 4.07}, "gap_at_Γ_eV": {"r²SCAN": 2.62, "r²SCAN+rVV10": 2.59, "PBEsol": 2.21, "HSE06": 3.29, "DD-PBE0": 4.03}, "flaws_summed_over_these_cells": {"Si with 3 bonds": 2}}, "definitions": "An energy of solution is that of moving one atom from its own crystal (tetragonal In, relaxed in each semilocal method on a dense mesh), or from the vacuum, to the lowest site found in a cell. Any electrons go to or from the middle of that method's gap. A real contact sets another Fermi level, and each eV higher adds the charge × 1 eV, so a negative energy needn't mean that the metal dissolves. A charge is the whole cell's, and needn't be the guest's oxidation state. Its images are corrected by Kumagai and Oba's scheme. Charges from 0 to +3 were tried. A learned potential relaxed over 100 starts in a cell, in its voids and its bonds, and at each charge r²SCAN relaxed the lowest few and some others. The guest replaces no atom, so a slow reaction with the film could end lower. A charge has values only if r²SCAN leaves no loose electron, hole or spin in the film in at least half of the cells, though the film's own bonds may take up or give a pair of electrons. A level under 0 or over the gap lies in a band. Two of the film's atoms count as bonded up to 0.33 Å over their covalent radii's sum, unless both are Si, Ge, B or P and they share two or more N, O or C neighbours. A bond is listed as broken or made only if their distance also changes by over 0.5 Å, and a metal's contacts with metals, Si or Ge aren't listed.", "stablest_charge_at_mid-gap": {"r²SCAN": "+1", "r²SCAN+rVV10": "+1", "PBEsol": "+1", "HSE06": "+1", "DD-PBE0": "+1"}, "its_mean_energy_of_solution_eV": {"from_its_crystal": {"r²SCAN": 1.21, "r²SCAN+rVV10": 1.02, "PBEsol": 1.14}, "from_the_free_atom": {"r²SCAN": -1.19, "r²SCAN+rVV10": -1.62, "PBEsol": -1.59, "HSE06": -1.02, "DD-PBE0": -1.03}}, "references'_moments_μB": {"the_free_atom": 1.0}, "mean_charge_levels_over_the_valence_edge_eV": {"r²SCAN": {"+3/+1": -0.38, "+1/0": 1.75}, "r²SCAN+rVV10": {"+3/+1": -0.38, "+1/0": 1.73}, "PBEsol": {"+3/+1": -0.5, "+1/0": 1.62}, "HSE06": {"+3/+1": -0.01, "+1/0": 2.29}, "DD-PBE0": {"+3/+1": 0.36, "+1/0": 2.67}}, "methods_agree_on": {"the_stablest_charge": true, "the_sign_from_its_crystal": true, "the_sign_from_the_free_atom": true}, "by_charge": {"0": {"mean_from_its_crystal_eV": {"r²SCAN": 1.65, "r²SCAN+rVV10": 1.46, "PBEsol": 1.65}, "mean_from_the_free_atom_eV": {"r²SCAN": -0.74, "r²SCAN+rVV10": -1.19, "PBEsol": -1.08, "HSE06": -0.38, "DD-PBE0": -0.38}, "r²SCAN_lowest_sites": {"cell 1": {"from_its_crystal_eV": 1.58, "film's_bonds_changed": "none", "neighbours_Å": "Si 2.89", "cell's_moment_μB": 1.0, "guest's_Hirshfeld_moment_μB": 0.34, "highest_filled_level": {"over_the_film's_valence_edge_eV": 1.26, "share_on_the_guest": 0.3}, "atoms_within_3.6_Å_of_the_guest_xyz": "H -1.40 -1.37 1.65; H -0.59 1.90 -1.72; N 1.02 -2.68 0.11; N -1.58 -2.32 -0.69; Si -0.81 -1.59 -2.27; H -1.36 1.04 2.41; H -0.65 0.68 -3.16; H 2.00 1.88 -1.96; Si -0.58 -3.44 0.09; Si 1.83 -2.53 1.67; N -0.98 -0.24 -3.41; N 0.83 -1.87 2.93"}, "cell 2": {"from_its_crystal_eV": 1.72, "film's_bonds_changed": "none", "neighbours_Å": "none (the nearest is H at 2.40)", "cell's_moment_μB": 1.0, "guest's_Hirshfeld_moment_μB": 0.01, "atoms_within_3.6_Å_of_the_guest_xyz": "H 2.19 -0.02 -0.99; H 1.08 -1.80 1.17; H -1.38 -1.81 1.32; H -0.98 1.09 2.24; N -0.03 1.01 2.60; H -0.91 2.29 -1.75; N 0.95 2.80 0.73; N -1.89 -1.46 -1.92; H 1.82 2.45 0.33; N -0.10 2.90 -1.73; Si 0.74 2.57 2.40"}}}, "+1": {"mean_from_its_crystal_eV": {"r²SCAN": 1.21, "r²SCAN+rVV10": 1.02, "PBEsol": 1.14}, "mean_from_the_free_atom_eV": {"r²SCAN": -1.19, "r²SCAN+rVV10": -1.62, "PBEsol": -1.59, "HSE06": -1.02, "DD-PBE0": -1.03}, "r²SCAN_lowest_sites": {"cell 1": {"from_its_crystal_eV": 1.1, "charge_correction_in_that_eV": 0.25, "film's_bonds_changed": "none", "neighbours_Å": "none (the nearest is H at 2.48)", "cell's_moment_μB": 0, "atoms_within_3.6_Å_of_the_guest_xyz": "H -1.61 0.75 1.73; H -1.67 -1.64 0.86; N 0.56 -2.07 2.11; H -0.84 1.59 -2.44; N 0.69 0.56 2.92; N 0.82 -3.01 -0.64; N 2.12 2.55 -0.29; Si -1.07 -2.59 1.85; Si -0.95 1.13 3.03; Si 1.61 -2.83 0.92; N -1.73 -2.53 -1.52; N 3.10 0.73 1.47; N 2.99 -1.84 0.67"}, "cell 2": {"from_its_crystal_eV": 1.32, "charge_correction_in_that_eV": 0.23, "film's_bonds_changed": "none", "neighbours_Å": "none (the nearest is H at 2.41)", "cell's_moment_μB": 0, "atoms_within_3.6_Å_of_the_guest_xyz": "H 2.26 0.05 -0.85; H 1.14 -1.72 1.31; H -1.27 -1.80 1.45; H -0.85 1.09 2.31; N 0.08 1.04 2.72; N -1.82 -1.44 -1.79; H -0.87 2.31 -1.64; H 1.88 2.46 0.45; N 1.05 2.87 0.87; N -0.03 2.89 -1.60; Si 2.81 -0.27 -2.20; N 0.23 -0.62 -3.54"}}}, "+3": {"mean_from_its_crystal_eV": {"r²SCAN": 4.59, "r²SCAN+rVV10": 4.36, "PBEsol": 4.35}, "mean_from_the_free_atom_eV": {"r²SCAN": 2.19, "r²SCAN+rVV10": 1.72, "PBEsol": 1.63, "HSE06": 2.27, "DD-PBE0": 2.27}, "r²SCAN_lowest_sites": {"cell 1": {"from_its_crystal_eV": 4.55, "charge_correction_in_that_eV": 1.86, "film's_bonds_changed": {"broken": {"Si–Si": 1}}, "neighbours_Å": "none (the nearest is H at 2.45)", "cell's_moment_μB": 0, "atoms_within_3.6_Å_of_the_guest_xyz": "H -1.66 0.72 1.65; H -1.74 -1.66 0.75; N 0.50 -2.08 1.98; N 0.64 0.54 2.82; H -0.88 1.54 -2.55; N 0.75 -3.05 -0.75; N 2.05 2.51 -0.40; Si -1.01 1.11 2.95; Si -1.14 -2.62 1.74; Si 1.54 -2.86 0.80; N 3.03 0.68 1.34; N 2.95 -1.88 0.54; N -1.83 -2.56 -1.63"}, "cell 2": {"from_its_crystal_eV": 4.63, "charge_correction_in_that_eV": 1.63, "film's_bonds_changed": {"broken": {"Si–Si": 1}, "made": {"Si–N": 1}}, "neighbours_Å": "none (the nearest is H at 2.38)", "cell's_moment_μB": 0, "atoms_within_3.6_Å_of_the_guest_xyz": "H 1.22 -1.57 1.30; H 2.35 0.14 -0.79; H -1.15 -1.71 1.47; H -0.73 1.17 2.32; N -1.71 -1.33 -1.76; H -0.76 2.31 -1.59; N 0.20 1.14 2.75; H 1.88 2.47 0.45; N 0.02 2.97 -1.53; N 1.17 3.03 0.92; N 0.34 -0.50 -3.50; Si -2.02 -2.81 0.96"}}}}, "charges_with_no_value": {"+2": "In r²SCAN a hole lies in the film, or in a new bond between its anions, in most or all of the cells."}, "doubts": ["Some of these results are doubtful; see the notes after them."], "notes_on_the_results": {"doubts": ["At charge 0 in cell 2, in PBEsol, an electron lies in the film, away from the guest.", "At charge 0 in cell 2, in r²SCAN, r²SCAN+rVV10, HSE06 and DD-PBE0, much of the spin lies in the film, away from the guest."]}, "run_times": ["the guest's starting places, by geometry alone, 2 runs: 12 s each on 4 vCPUs (AMD EPYC).", "relaxations with a learned potential, and not DFT, 16 runs (125 atoms): 5 to 33 s each on one shared H100.", "relaxations at each charge, in r²SCAN at the searches' cutoff, in our DFT code, 2 runs (125 atoms): 3,909 to 3,931 s each on 8 vCPUs (Intel Xeon).", "single points in r²SCAN, then r²SCAN+rVV10, then PBEsol, with the search for lower states, in our DFT code, 8 runs (124 to 125 atoms): 68 to 258 s each on 8 vCPUs (AMD EPYC, Intel Xeon).", "single points in HSE06, then DD-PBE0, with the search for lower states, in our DFT code, 2 runs (124 atoms): 13 to 14 s each on one H200.", "single points in HSE06, then DD-PBE0, with the search for lower states, in our DFT code, 6 runs (125 atoms): 14 to 31 s each on one H100.", "relaxations of the film with the guest taken out, in r²SCAN at the searches' cutoff, in our DFT code, 2 runs (124 atoms): 161 to 250 s each on 4 vCPUs (AMD EPYC, AMD EPYC 9755).", "the free atom in r²SCAN, in our DFT code (1 atoms): 252 s on 8 vCPUs (AMD EPYC).", "the free atom in r²SCAN+rVV10, in our DFT code (1 atoms): 210 s on 8 vCPUs (AMD EPYC).", "the free atom in PBEsol, in our DFT code (1 atoms): 164 s on 8 vCPUs (AMD EPYC).", "the free atom in HSE06, in our DFT code (1 atoms): 143 s on 8 vCPUs (AMD EPYC).", "the free atom in DD-PBE0, in our DFT code (1 atoms): 164 s on 8 vCPUs (AMD EPYC).", "the guest's own crystal, relaxed in r²SCAN, in our DFT code (1 atoms): 46 s on 8 vCPUs (AMD EPYC).", "the guest's own crystal, relaxed in r²SCAN+rVV10, in our DFT code (1 atoms): 32 s on 8 vCPUs (AMD EPYC).", "the guest's own crystal, relaxed in PBEsol, in our DFT code (1 atoms): 26 s on 8 vCPUs (AMD EPYC)."]}